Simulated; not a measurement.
{"formula": "UPt2Si2", "space_group": "C2/m", "property": "orbital make-up of the electronic states", "method": {"name": "r²SCAN, with Löwdin's projections of the states", "program": "our DFT code", "known_error": "In our tests on 61 crystals, our DFT code and VASP agreed within 0.05 eV on a centre and 1 point on a share nine times in ten, but another choice of orbitals often changes a share by 10 to 60% of itself, and typically moves a centre by 0.1 eV, or by 0.3 for an early metal's d and 0.7 for a metal's p."}, "notes": ["Our DFT code projects the states on free atoms' orbitals, made orthogonal by Löwdin's method, and our own script averages over energy, so counts and shares are approximate.", "A shell's centre is the mean energy of the middle 80% of its filled states, over all its element's atoms, and its marks are the means around their 10% and 90% points. Its count includes its share of the bonds, so a formally empty shell has one too.", "Energies are from the Fermi level, and states are counted down to −12 eV, or −17 for U 6d and Si 3p. A shell may have gaps between its marks, so its centre is a mean and needn't be a level. Weight in a distant band can pull a mark far out, and the centre too.", "In reality the 5f states of U are much changed by spin–orbit coupling and by correlation, which are left out, so their figures are only a rough guide.", "Densities of states are of both spins, and are converged to about 5%, except beside narrow peaks and in dips. Those at the Fermi level are averaged over about 0.1 eV, so beside a steep edge they take in its tail.", "The rest of the states lies in shells that aren't named, such as most elements' outer s, or in no orbital, as between the atoms. Most metals' empty p shells aren't projected on, so their neighbours' counts and shares take in part of that weight.", "The d shell of U is wide enough to take in part of the neighbours' states, so its weight in the filled states and at the Fermi level can be too high.", "These states are calculated without spin–orbit coupling, which would split Pt 5d.", "The remaining notes are on the crystal's structure and ground state.", "A partly filled 5f shell has several states in r²SCAN, and a calculation can end in one that is up to 0.1 eV per atom above the lowest, with another gap and another ranking of the magnetic orders. In our tests, r²SCAN's volumes for metals with moments on uranium ran from 4% too small to 7% too large. An order of the 5f electrons can distort a crystal far more here than it really does: in our tests it strained a cubic one by 3.5%.", "DFT can miss strong correlation in the 5f bands of uranium, so the real states at the Fermi level may be quite different.", "r²SCAN can give a metal moments that are too large, or that the real one lacks, and can choose the wrong order."], "caution": "The crystal's structure or ground state is in some doubt; see the notes after the results.", "structure": {"cell": {"a": 6.275, "b": 5.598, "c": 5.839, "beta": 121.79}, "sites": [["U", "2a", 0, 0, 0], ["Pt", "4h", 0, 0.2501, 0.5], ["Si", "4i", 0.3802, 0, 0.7632]], "relaxed_in": "r²SCAN", "starting_structure": "a calculated one from the Materials Project"}, "values": {"filled_shells": {"U 6d": {"electrons_per_atom": 2.7, "centre_eV": -3.48, "lower_mark_eV": -9.0, "upper_mark_eV": -0.6}, "U 5f": {"electrons_per_atom": 3.0, "centre_eV": -0.65, "lower_mark_eV": -2.6, "upper_mark_eV": -0.2}, "Pt 5d": {"electrons_per_atom": 8.9, "centre_eV": -4.45, "lower_mark_eV": -6.7, "upper_mark_eV": -2.0}, "Si 3p": {"electrons_per_atom": 2.8, "centre_eV": -4.37, "lower_mark_eV": -7.6, "upper_mark_eV": -1.0}}, "states_at_the_fermi_level_per_eV_per_atom": 0.49, "mean_states_per_eV_per_atom_in_ranges_from_the_fermi_level": {"−1.5 to 0 eV": 0.81, "−0.3 to 0 eV": 0.63, "0 to 0.3 eV": 0.5, "0 to 1.5 eV": 0.83}, "shares_at_the_fermi_level_percent": {"U 5f": 43, "Pt 5d": 18, "Si 3p": 16, "U 6d": 15, "the rest": 8}, "states_at_the_fermi_level_per_eV_per_atom_of_its_element": {"U 6d": 0.38, "U 5f": 1.05, "Pt 5d": 0.23, "Si 3p": 0.2}}, "ground_state": {"method": "r²SCAN", "program": "our DFT code", "energy_above_hull_meV_per_atom": 98, "magnetic_order": "antiferromagnetic"}, "notes_on_the_results": {"notes": ["Within 1.5 eV of the Fermi level the density of states, per eV and atom and averaged over about 0.1 eV, is highest (1.43) at the upper end of that range. Within 1.5 eV of the Fermi level it is lowest (0.48) at +0.10 eV.", "The remaining notes are on the crystal's structure and ground state.", "The crystal's structure is within 0.1 Å of space group Fmmm.", "The crystal's relaxation began in space group I4/mmm with 5 atoms in the primitive cell, and didn't keep that symmetry.", "The crystal lies 98 meV per atom above another structure of this formula, one built by analogy with a form of LaPt₂Ge₂, in space group P2_1/c.", "Another structure of this formula, a measured one (COD 1539520) in space group P4/nmm, lies 95 meV per atom below the crystal.", "The ground state's moments on uranium are the spins alone, without the orbital moments that spin–orbit coupling brings. The real moments on uranium, and their order, may be quite different, and in many such metals they vanish.", "Spin–orbit coupling takes the ground state's density of states at the Fermi level from 0.49 to 0.61 per eV per atom."]}, "run_times": {"this_property": ["Our DFT code, r²SCAN single point with density of states (20 atoms, 175 k-points, 1,053-point k-mesh for the density of states, spin-polarised): 5.6 min on 16 vCPUs (AMD EPYC)."]}}